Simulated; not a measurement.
{"formula": "CaAs2O6", "space_group": "P-31m", "property": "vacancy", "of": {"defect": "As vacancy", "charge": 0}, "method": {"name": "r²SCAN supercell, relaxed in a fixed cell", "program": "dft", "known_error": "In 25 pure metals the vacancy's energy was 0.3 eV from the measured one on average and up to 1.1 eV off, and five vacancies other than O's in compounds with a gap were 0.2 to 1.1 eV too low; no alloy or metallic compound was checked, and of magnetic compounds only two oxides, whose O vacancies were 0.3 and 0.9 eV too high."}, "notes": ["It is in a supercell of 108 atoms that repeats every 10.9 Å.", "In the compound the chemical potential of As is at most its element's, and wherever it is lower, the vacancy costs less by as much.", "Only the neutral defect was calculated, though in a crystal with a gap a charged one may cost less.", "The remaining notes are on the crystal's structure and ground state.", "The gap in r²SCAN is typically 20 to 30% too narrow, by our tests."], "structure": {"cell": {"a": 4.841, "c": 5.098}, "sites": [["Ca", "1a", 0, 0, 0], ["As", "2d", "1/3", "2/3", 0.5], ["O", "6k", 0.3769, 0, 0.2981]], "relaxed_in": "r²SCAN", "starting_structure": "a calculated one from the Materials Project"}, "values": {"formation_energy_with_its_atom_put_in_its_element_eV": 9.97, "the_same_with_no_atom_moved_eV": 12.61, "element_as": "black As (space group Cmce, not its usual form)", "change_of_net_moment_muB": 1.0}, "ground_state": {"method": "r²SCAN", "program": "dft", "energy_above_hull_meV_per_atom": 0, "magnetic_order": "none"}, "notes_on_the_results": {"notes": ["Relaxing moves the nearest atoms: 6 O by between 0.56 Å inwards and 0.20 Å outwards. That counts only the distance from the site, and the whole move is up to 1.44 Å. The distances that shorten by 0.4 Å or more, to under 3.6 Å, are 1 O–O from 2.63 to 1.28 Å, 1 O–O from 2.63 to 1.42 Å, 1 Ca–O from 4.50 to 3.20 Å, 1 As–O from 3.49 to 2.88 Å, 1 O–O from 2.63 to 2.22 Å, 1 As–O from 4.24 to 3.58 Å and 6 more, which may include new bonds.", "The crystal's gap in r²SCAN is 4.49 eV, and the vacancy leaves 10.0 electrons in it, about 0.7 eV above the valence band (from 0.3 to 1.1 eV in this cell), and 1.0 empty states in it, about 2.4 eV above the valence band. Further filled levels lie up to about 0.2 eV above the valence band.", "A learned potential (PET-OMat) gave DFT its first guess. It also pushed the atoms around this vacancy to look for other minima, and the lowest that it reached in that way led DFT to the form that counts. Such a search can miss a still lower one. Seven further starting structures for DFT had a new bond or two between the vacancy's anions, or one anion moved into the empty site. Those gave no clearly lower form. Also relaxed: the same site from a starting structure with an anion in the empty site, 0.06 eV higher (its largest move is O's 1.53 Å, its shortest new contact is O–O at 1.29 Å and its highest filled level lies about 1.0 eV above the valence band); the same site from a starting structure with bonded anions, 1.12 eV higher (its largest move is O's 1.48 Å, its shortest new contact is O–O at 1.30 Å and its highest filled level lies about 1.4 eV above the valence band); the same site from a starting structure with bonded anions, 1.13 eV higher (its largest move is O's 0.85 Å, its shortest new contact is O–O at 1.21 Å and its highest filled level lies about 0.9 eV above the valence band); the same site from a starting structure with bonded anions, 2.03 eV higher; the same site from the undistorted crystal, 2.07 eV higher; the same site from a starting structure with bonded anions, 2.32 eV higher; the same site from a starting structure with bonded anions, 2.36 eV higher."]}, "run_times": {"this_property": ["The learned potential PET-OMat, relaxations of a supercell with a vacancy (107 atoms, 1 defect position): 2.4 min on 16 vCPUs (AMD EPYC).", "r²SCAN relaxation in a fixed cell, 19 runs (2×2×2 k-mesh): from 66 s (107 atoms, 8 steps) to 5.4 min (107 atoms, spin-polarised, 8 steps) on 16 vCPUs (Intel Xeon), summing to 58 min.", "r²SCAN single point, 22 runs (107 atoms, spin-polarised): from 49 s (2×2×2 k-mesh) to 4.4 min (3×3×3 k-mesh) on 16 vCPUs (Intel Xeon), summing to 47 min.", "r²SCAN single point, 2 runs (9 atoms): 5 s (96 k-points) and 6 s (324 k-points) on 4 vCPUs (Intel Xeon).", "Together these used 29 vCPU-hours.", "Its runs, timed or not, include those on the perfect crystal, but not any shared ones behind its element's energy."]}}